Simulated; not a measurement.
{"formula": "Mg2IrCu", "space_group": "P4/mmm", "property": "electric field gradients and quadrupole couplings", "method": {"name": "r²SCAN", "program": "dft", "known_error": "These runs use's own PAW data, which differ from the ground state's."}, "notes": ["The gradients are for atoms at rest. Vzz is the tensor's principal value of largest size. A coupling is the size of eQVzz/h, for the isotope's tabulated quadrupole moment Q (Stone, IAEA, INDC(NDS)-0833, 2021).", "Spin–orbit coupling is left out, which can move the gradients at and beside Ir. In our tests it moved some heavy elements' by next to nothing, and Bi's in Bi₂Se₃ by over half."], "caution": "Some of these results are doubtful; see the notes after them.", "structure": {"cell": {"a": 3.175, "c": 5.915}, "sites": [["Mg", "2g", 0, 0, 0.2426], ["Ir", "1c", 0.5, 0.5, 0], ["Cu", "1d", 0.5, 0.5, 0.5]], "relaxed_in": "r²SCAN", "starting_structure": "a calculated one from the Open Quantum Materials Database"}, "values": {"sites": {"Mg": {"Vzz_1e21_V_per_m2": 0.44, "asymmetry": 0.0, "isotope": "25Mg", "quadrupole_coupling_size_MHz": 2.1, "highest_NQR_line_MHz": 0.631}, "Ir": {"Vzz_1e21_V_per_m2": 6.99, "asymmetry": 0.0, "Vzz_axis": "along c (towards a neighbouring Cu)", "isotope": "191Ir", "quadrupole_coupling_size_MHz": 138, "highest_NQR_line_MHz": 68.9}, "Cu": {"Vzz_1e21_V_per_m2": -3.33, "asymmetry": 0.0, "isotope": "63Cu", "quadrupole_coupling_size_MHz": 17.7, "highest_NQR_line_MHz": 8.85}}}, "ground_state": {"method": "r²SCAN", "program": "dft", "energy_above_hull_meV_per_atom": 55, "magnetic_order": "none"}, "notes_on_the_results": {"notes": ["By Löwdin's projections in the DFT code, Ir's d orbitals hold 8.66 electrons, and dxy + dx²−y² − (dxz + dyz)/2 − dz² is −0.06, with z along the axis of Vzz. These counts move charge from anions to cations, so they compare only between sites with like neighbours, and to about 0.03 electron. A positive imbalance makes Vzz more positive, but uneven p orbitals, which aren't counted, often outweigh it.", "The gradient at Ir is less sure than the known error says.", "At Mg and Cu, a coarser mesh of k-points may change the gradient by up to a quarter, or by 0.04 × 10²¹ V/m² where it is small.", "The remaining notes are on the crystal's structure and ground state.", "Another structure of this formula, one built by analogy in space group Fm-3m, lies 21 meV per atom below the crystal."]}, "run_times": {"this_property": ["r²SCAN single point with electric field gradients (4 atoms, 16,250 k-points): 79 s on 4 vCPUs (Intel Xeon).", "r²SCAN single point with electric field gradients on a coarser k-mesh as a check (4 atoms, 6,498 k-points): 24 s on 4 vCPUs (Intel Xeon).", "r²SCAN single point (4 atoms, 3,584 k-points): 31 s on 4 vCPUs (Intel Xeon).", "Together these used 8.9 vCPU-minutes."]}}